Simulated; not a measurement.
{"formula": "C27H41NO8S", "space_group": "P1", "property": "orbital make-up of the electronic states", "method": {"name": "r²SCAN+rVV10, with Löwdin's projections of the states", "program": "our DFT code", "known_error": "In our tests on 61 crystals, our DFT code and VASP agreed within 0.05 eV on a centre and 1 point on a share nine times in ten, but another choice of orbitals often changes a share by 10 to 60% of itself, and typically moves a centre by 0.1 eV, or by 0.3 for an early metal's d and 0.7 for a metal's p."}, "notes": ["Our DFT code projects the states on free atoms' orbitals, made orthogonal by Löwdin's method, and our own script averages over energy, so counts and shares are approximate.", "A shell's centre is the mean energy of the middle 80% of its filled states, over all its element's atoms, and its marks are the means around their 10% and 90% points. Its count includes its share of the bonds, so a formally empty shell has one too.", "Energies are from the valence-band top, and states are counted down to −12 eV. A shell may have gaps between its marks, so its centre is a mean and needn't be a level. Weight in a distant band can pull a mark far out, and the centre too.", "The shares of the highest filled and the lowest empty state are means over any states that are degenerate with them. Those within 0.3 eV can differ, since a flatter band nearby can outweigh that state.", "The rest of the states lies in shells that aren't named, such as most elements' outer s, or in no orbital, as between the atoms.", "The remaining notes are on the crystal's structure and ground state.", "In a crystal of molecules, the gap in r²SCAN+rVV10 was typically 35 to 45% narrower than by G₀W₀ in our tests."], "caution": "Some of these results are doubtful; see the notes after them.", "values": {"filled_shells": {"C 2p": {"electrons_per_atom": 2.8, "centre_eV": -4.9, "lower_mark_eV": -8.7, "upper_mark_eV": -1.9}, "H 1s": {"electrons_per_atom": 0.7, "centre_eV": -5.0, "lower_mark_eV": -8.9, "upper_mark_eV": -2.9}, "O 2p": {"electrons_per_atom": 4.5, "centre_eV": -4.17, "lower_mark_eV": -8.6, "upper_mark_eV": -1.1}, "N 2p": {"electrons_per_atom": 4.0, "centre_eV": -4.78, "lower_mark_eV": -10.4, "upper_mark_eV": -0.7}, "S 3p": {"electrons_per_atom": 2.7, "centre_eV": -4.75, "lower_mark_eV": -8.9, "upper_mark_eV": -0.5}}, "shares_within_0.3_eV_of_the_valence_band_top_percent": {"C 2p": 52, "O 2p": 28, "S 3p": 10, "H 1s": 4, "N 2p": 1, "the rest": 5}, "shares_within_0.3_eV_of_the_conduction_band_bottom_percent": {"C 2p": 91, "H 1s": 3, "the rest": 6}, "shares_of_the_highest_filled_state_percent": {"C 2p": 92, "H 1s": 4, "O 2p": 3, "the rest": 1}, "shares_of_the_lowest_empty_state_percent": {"C 2p": 91, "H 1s": 3, "the rest": 6}}, "structure": {"cell": {"a": 5.961, "b": 9.18, "c": 13.043, "alpha": 90.05, "beta": 98.72, "gamma": 108.33}, "sites": [["C", "1a", 0, 0, 0], ["C", "1a", 0.0226, 0.513, 0.9809], ["C", "1a", 0.1118, 0.4627, 0.0858], ["C", "1a", 0.1404, 0.3085, 0.5278], ["C", "1a", 0.1955, 0.668, 0.9591], ["C", "1a", 0.1484, 0.3711, 0.3475], ["C", "1a", 0.2237, 0.2417, 0.6217], ["C", "1a", 0.2304, 0.305, 0.4349], ["C", "1a", 0.254, 0.0952, 0.046], ["C", "1a", 0.325, 0.1304, 0.6265], ["C", "1a", 0.402, 0.067, 0.726], ["C", "1a", 0.3941, 0.6659, 0.7101], ["C", "1a", 0.5179, 0.236, 0.1898], ["C", "1a", 0.5427, 0.7171, 0.3028], ["C", "1a", 0.6335, 0.0287, 0.7288], ["C", "1a", 0.6142, 0.9808, 0.3793], ["C", "1a", 0.6377, 0.7787, 0.7013], ["C", "1a", 0.7065, 0.9617, 0.832], ["C", "1a", 0.7169, 0.8785, 0.3225], ["C", "1a", 0.7683, 0.519, 0.9723], ["C", "1a", 0.7812, 0.7085, 0.6428], ["C", "1a", 0.8506, 0.9086, 0.1528], ["C", "1a", 0.8869, 0.4489, 0.4431], ["C", "1a", 0.9226, 0.0729, 0.9006], ["C", "1a", 0.9615, 0.8841, 0.3792], ["C", "1a", 0.9669, 0.3816, 0.5304], ["C", "1a", 0.9777, 0.4445, 0.3514], ["H", "1a", -0.0066, 0.3528, 0.1053], ["H", "1a", 0.0722, 0.0982, 0.857], ["H", "1a", 0.0312, 0.8021, 0.3455], ["H", "1a", 0.087, 0.9998, 0.3785], ["H", "1a", 0.1241, 0.714, 0.8889], ["H", "1a", 0.1244, 0.5506, 0.1448], ["H", "1a", 0.2217, 0.7485, 0.025], ["H", "1a", 0.194, 0.2873, 0.6937], ["H", "1a", 0.2207, 0.3683, 0.2764], ["H", "1a", 0.2907, 0.4529, 0.0878], ["H", "1a", 0.2624, 0.9614, 0.7406], ["H", "1a", 0.3704, 0.659, 0.9504], ["H", "1a", 0.295, 0.7169, 0.7548], ["H", "1a", 0.2896, 0.6316, 0.6329], ["H", "1a", 0.3701, 0.253, 0.4326], ["H", "1a", 0.3497, 0.0785, 0.5558], ["H", "1a", 0.4263, 0.1493, 0.7908], ["H", "1a", 0.3708, 0.7203, 0.2617], ["H", "1a", 0.4445, 0.9823, 0.3349], ["H", "1a", 0.4139, 0.5633, 0.7474], ["H", "1a", 0.5099, 0.2546, 0.2711], ["H", "1a", 0.5665, 0.3449, 0.1521], ["H", "1a", 0.5122, 0.6654, 0.3769], ["H", "1a", 0.5545, 0.9243, 0.875], ["H", "1a", 0.5837, 0.9369, 0.4555], ["H", "1a", 0.6447, 0.1752, 0.1819], ["H", "1a", 0.611, 0.645, 0.2578], ["H", "1a", 0.6405, 0.408, 0.9846], ["H", "1a", 0.7106, 0.5557, 0.8961], ["H", "1a", 0.7388, 0.0978, 0.3908], ["H", "1a", 0.6789, 0.6656, 0.5661], ["H", "1a", 0.7759, 0.1316, 0.7136], ["H", "1a", 0.7657, 0.6025, 0.0317], ["H", "1a", 0.7292, 0.2068, 0.9526], ["H", "1a", 0.7539, 0.5057, 0.4467], ["H", "1a", 0.8157, 0.6124, 0.6841], ["H", "1a", 0.898, 0.3863, 0.6024], ["H", "1a", 0.9503, 0.7947, 0.634], ["H", "1a", 0.919, 0.5001, 0.2839], ["H", "1a", 0.9462, 0.8586, 0.46], ["H", "1a", 1.0004, 0.8844, 0.9806], ["O", "1a", 0.2789, 0.143, 0.1441], ["O", "1a", 0.4143, 0.1241, 0.9946], ["O", "1a", 0.6125, 0.9126, 0.6515], ["O", "1a", 0.7367, 0.9507, 0.2205], ["O", "1a", 0.7735, 0.8345, 0.8018], ["O", "1a", 0.8358, 0.9954, 0.0696], ["O", "1a", 0.8935, 0.414, 0.7819], ["O", "1a", 0.9502, 0.8119, 0.1595], ["N", "1a", 0.8853, 0.216, 0.9265], ["S", "1a", 0.0339, 0.3774, 0.8771]], "relaxed_in": "r²SCAN+rVV10", "starting_structure": "a measured one from the Crystallography Open Database"}, "ground_state": {"method": "r²SCAN+rVV10", "program": "our DFT code", "energy_above_hull_meV_per_atom": 164, "magnetic_order": "none"}, "notes_on_the_results": {"notes": ["What a shell has below the lowest energy that is counted, as in the 2s bands of N, O and F, is left out, so its count can be short. That limit may run through a band here, so the marks and centres of N 2p may depend on it.", "The remaining notes are on the crystal's structure and ground state.", "The crystal's relaxation moved far from the starting structure.", "Its volume ends 9% smaller than in the measured structure from which it began. The calculation leaves out thermal and zero-point expansion."]}, "run_times": {"this_property": ["Our DFT code, r²SCAN+rVV10 single point with density of states (78 atoms, 45 k-points, 350-point k-mesh for the density of states): 9.5 min on 16 vCPUs (Intel Xeon)."]}}